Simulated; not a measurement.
{"formula": "Rb2BaInSb2", "space_group": "Pmc2_1", "property": "Mössbauer parameters", "of": {"nucleus": "121Sb"}, "method": {"name": "r²SCAN+rVV10", "program": "dft", "known_error": "In our tests its isomer shifts missed 16 measured ones by 0.5 mm/s on average, and its quadrupole couplings missed 83 measured ones of various elements, three of them Sb's, by 10% in the median."}, "notes": ["The parameters are for atoms at rest. Velocities are for the γ ray of 37.13 keV. The coupling is eQVzz, for the ground level's tabulated quadrupole moment Q of −543 mb (Stone, IAEA, INDC(NDS)-0833, 2021). A site's number counts its element's sites in the structure's order.", "The isomer shift is against InSb, from the density at the nucleus by a straight line that is fitted to the measured shifts of 16 sites. In our tests that line put InSb itself at +0.47 mm/s, and not at zero. How well it ranks similar crystals hasn't been tested.", "Spin–orbit coupling is left out, which can move the gradients at and beside In and Sb. In our tests it moved some heavy elements' by next to nothing, and Bi's in Bi₂Se₃ by over half."], "structure": {"cell": {"a": 4.912, "b": 10.015, "c": 9.524}, "sites": [["Rb", "2a", 0, 0.176, 0], ["Rb", "2b", 0.5, 0.0809, 0.3255], ["Ba", "2a", 0, 0.4572, 0.3909], ["In", "2b", 0.5, 0.3169, 0.7126], ["Sb", "2a", 0, 0.1731, 0.6154], ["Sb", "2b", 0.5, 0.4095, 0.12]], "relaxed_in": "r²SCAN+rVV10", "starting_structure": "a calculated one from the Alexandria database"}, "values": {"sites": {"Sb1": {"isomer_shift_mm_per_s": 0.14, "quadrupole_coupling_mm_per_s": 10.03, "Vzz_1e21_V_per_m2": -22.9, "asymmetry": 0.77, "Vzz_axis": "at 83° to its shortest bond (to In)"}, "Sb2": {"isomer_shift_mm_per_s": 0.41, "quadrupole_coupling_mm_per_s": -12.64, "Vzz_1e21_V_per_m2": 28.8, "asymmetry": 0.59, "Vzz_axis": "at 15° to its shortest bond (to In)"}}, "mean_isomer_shift_mm_per_s": 0.28}, "ground_state": {"method": "r²SCAN+rVV10", "program": "dft", "energy_above_hull_meV_per_atom": 28, "magnetic_order": "none"}, "notes_on_the_results": {"notes": ["By Löwdin's projections, Sb1's valence shell holds 1.64 s and 4.06 p electrons, of which the p orbital along the axis of Vzz holds 1.56 electrons, and the two across it 1.25 each on average; Sb2's valence shell holds 1.59 s and 3.99 p electrons, of which the p orbital along the axis of Vzz holds 1.13 electrons, and the two across it 1.43 each on average. These counts move charge from anions to cations, so they compare only between sites with like neighbours, and to about 0.03 electron. In our tests such counts followed large changes of a gradient, but not always those of about 10%. In a few test crystals an s electron was worth about −19 mm/s of shift, and a p electron +1."]}, "run_times": {"this_property": ["r²SCAN+rVV10 single point with electric field gradients, 2 runs (12 atoms): 17 s (400 k-points) and 35 s (192 k-points) on 16 vCPUs.", "r²SCAN+rVV10 single point (12 atoms, 192 k-points): 30 s on 16 vCPUs (Intel Xeon).", "Together these used 22 vCPU-minutes."]}}